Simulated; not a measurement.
{"property": "core-level binding energies and their shifts (XPS)", "surface": "AlN(10-10), with one NH₂ on each top Al and one H on each top N", "species": "What this step leaves on the surface.", "step": "First ligand exchange, on AlN(10-10), with one NH₂ on each top Al and one H on each top N: Hf(NEtMe)₄ binds at N–H and loses NEtMe as HNEtMe", "equation": "N–H* + Hf(NEtMe)₄ → N–Hf(NEtMe)₃* + HNEtMe", "notation": "A star marks what is bound to the surface. NEtMe is ethylmethylamido.", "molecules": ["Hf(NEtMe)₄, tetrakis(ethylmethylamido)hafnium (TEMAH)", "HNEtMe, ethylmethylamine"], "structure_from": "r²SCAN+rVV10 in our DFT code relaxed it, after a search with a learned potential. In that functional the step's energy is -0.99 eV, where a negative one is downhill. That doesn't show that the step occurs, and the product may have lower forms.", "series": ["Core levels after a step on several surfaces: Hf(NEtMe)₄ binds at X–H and loses NEtMe as HNEtMe, changing the surface", "Core levels after a step on AlN(10-10), with one NH₂ on each top Al and one H on each top N: HfL₄ binds at N–H and loses L as HL, changing the ligand L"], "slab": "The slab was cut from the bulk crystal, with 4 bilayers and the same ending on its back. That and the lowest 2 bilayers are held. The best arrangements from annealing with the learned potential PET-MAD-S were at most 0.01 eV lower in DFT. Here its cell has 48 Al, 63 N, 59 H, Hf and 9 C in all, on 0.93 nm², which makes 1.08 of the added species per nm².", "definition": "A binding energy is the energy that takes one electron out of that atom's core shell, with the other electrons relaxed and the nuclei held, as in the main line of an X-ray photoelectron spectrum (XPS). It counts from the clean face's vacuum level, with the substrate's own lines held where they are on the clean face, as spectra are aligned in practice. A measured spectrum counts from the sample's Fermi level, and so lies several eV lower, so it's the distances between the lines here, the substrate's included, that compare with one. A shift is this line less the other, so that a positive one is a higher binding energy. Its initial-state part is the change in the depth of the shell's Kohn–Sham level without a hole, and its final-state part is the rest, which is negative where the hole is better screened. Satellites, multiplets and vibrations are left out.", "method": "Plane-wave PAW DFT in VASP 6.6.1, in r²SCAN, HSE06 and PBEsol, all on that one structure, with a cutoff of 450 eV, real-space projectors, Gaussian smearing of 0.05 eV, the Γ point, and the Coulomb kernel cut off across the vacuum. The PAW files are Al_GW, N_GW, H, Hf_sv_GW and C. Each energy is the difference of two self-consistent total energies, with and without the hole (ΔSCF). The hole is spherical and has no spin, and the rest of the core is frozen. The runs have no spin. The electron leaves the slab. Our own classical correction turns the thin slab, with a hole in every cell, into a thick solid with one hole. It treats the hole as a charge in a layered dielectric (after Komsa and Pasquarello, Phys. Rev. Lett. 110, 095505, 2013), whose permittivity is the slab's own answer to a field in r²SCAN. With a hole the bands' fillings are held, with few or no empty bands, so VASP's warnings of too few bands and of their order are expected. The energy is minimised until a step gains under 3 meV, or for at most 16 steps (twice, if those still gain over 30), in PBEsol from the ground state's orbitals, and then in each other functional from the last one's. That aims at the state which grows out of the ground state, though where the hole pulls an empty level down, electrons can drift into it. Charges are Bader's, from critic2, and count the hole's own. They're only a rough guide to a shift, since a hole makes its atom's basin swell, and the border between two atoms of one element moves easily. So a species' gain of Bader electrons overstates what the hole draws from the slab, most of all where its atom is bonded to the surface. A bond here is a distance within about 0.4 Å of the sum of two covalent radii.", "scale": "The calculation gives only differences, so each functional is made to match one measured line of each element, which no shift depends on: Hf 4f7/2 at 14.2 eV from the Fermi level in hafnium (as given by the X-Ray Data Booklet), with HSE06 made to match r²SCAN on HfCl4 gas instead; N 1s at 405.52 eV in NH3 gas (as given by Jana and Herbert, 2023); C 1s at 290.84 eV in CH4 gas (as given by Wang and Chong, 2025); Al 2p3/2 at 72.7 eV from the Fermi level in aluminium (as given by Preobrajenski et al., 2021), with HSE06 made to match r²SCAN on AlCl3 gas instead. ", "known_errors": "Our lab check was on OH, water and small molecules on oxides, half of them on TiO₂. r²SCAN missed 14 measured shifts between two lines of one element in one sample by 0.30 eV on average, or 11% of their mean size (HSE06 by 0.31 eV and PBEsol by 0.29 eV), and by 1.1 at most, and had the right sign in 14 of the 14 of 0.2 eV or more. It missed 4 distances between lines of unlike elements by 0.34 eV on average, or 0.16% (HSE06 by 0.26 eV and PBEsol by 0.53 eV), and by 0.5 at most. That met our own marks. It had no case like this one, with such a species on this sort of substrate, so these values' errors may be larger. A transition metal's own line in a compound is less sure: r²SCAN missed 6 measured shifts of Ti, Cr, Fe and Co between gases by 0.45 eV on average, or 18% (HSE06 by 0.30 eV). The scale of Hf and Al is set in a metallic crystal, and carries over to other materials less well. On such scales r²SCAN's binding energies of gases were off from measurements by -0.1 to +0.1 eV for Sn, -1.2 to -0.3 eV for Ti, -1.1 to -0.3 eV for Cr, +0.3 to +0.4 eV for Fe and +0.2 to +0.9 eV for Co (at most 0.3%), and no other element was tested. A distance between such a line and another element's has that error too, and shifts between like compounds should be surer. On the molecules by which we chose the PAW files, r²SCAN's shifts differed on average from those of all-electron PySCF, whose whole core relaxes, by 0.04 eV for Hf (2%; 3 molecules; 0.25 eV in the final-state part alone), 0.04 eV for N (1%; 8 molecules; 0.02 eV in the final-state part alone), 0.05 eV for C (1%; 10 molecules; 0.03 eV in the final-state part alone) and 0.15 eV for Al (6%; 6 molecules; 0.09 eV in the final-state part alone). In tests on a few insulators and semiconductors, a line moved by 0.03 eV on average and 0.16 at most with the holes twice as far apart, at the same coverage (21 holes, in PBEsol); by 0.03 eV on average and 0.10 at most with a thicker slab (9 holes, in PBEsol); by 0.01 eV on average and 0.08 at most with a finer k-mesh (15 holes, in PBEsol); by 0.03 eV on average and 0.13 at most with a cutoff of 600 eV and exact projectors (9 holes, in r²SCAN). Between our thin slabs of one compound, the distance of the substrate's own lines from each other varies by up to about 0.4 eV (0.7 in SrTiO₃). No shift of a surface species from a free molecule was checked against measurements, and such a one also has the error of the face's vacuum level. The lines are for this coverage, and include the field of the species in the other cells. In three PBEsol tests outside metals, a quarter of the coverage moved a line by 0.14 to 0.37 eV, or 14 to 27% of the species' change to the vacuum level. A line also depends on its structure: bonds 0.02 Å shorter moved one molecule's Hf 4f by 0.22 eV.", "substrate": {"about": "Its own lines are of a hole on one atom near the clean slab's middle, which is only 6 Å under its outermost atoms, moved by their initial-state shifts to the mean of that element's atoms there.", "binding_energy_eV": {"Al 2p3/2": {"r²SCAN": 77.44, "HSE06": 77.36, "PBEsol": 77.21}, "N 1s": {"r²SCAN": 400.87, "HSE06": 400.94, "PBEsol": 400.94}}, "electronic_permittivity_in_the_slab's_middle_in_r²SCAN": 4.1, "change_of_the_vacuum_level_from_the_clean_face's_in_r²SCAN_eV": 0.57}, "lines": [{"line": "Hf 4f7/2", "atom": "Hf1", "which_is": "Hf in C9H24HfN3, bonded to 3 N, and to 2 N of the surface", "atoms_like_it_with_itself": 1, "bond_lengths_ang": {"N": [2.06, 2.09, 2.13], "surface N": [2.09, 2.41]}, "height_over_the_clean_face's_outermost_heavy_atom_ang": 1.7, "binding_energy_eV": {"r²SCAN": 19.07, "HSE06": 19.03, "PBEsol": 18.72}, "shifts": [{"from": "free Hf(NEtMe)4's Hf bonded to 4 N", "eV": {"r²SCAN": -1.06, "HSE06": -1.09, "PBEsol": -1.14}, "initial-state_part_in_r²SCAN_eV": -0.24, "final-state_part_in_r²SCAN_eV": -0.82}], "in_r²SCAN": {"bader_charge_without_and_with_the_hole_e": [2.4, 2.39], "species'_gain_of_bader_electrons_with_the_hole": 0.32, "correction_for_the_hole's_images_already_included_eV": 4.34}}, {"line": "N 1s", "atom": "N2", "which_is": "N in C9H24HfN3, bonded to 2 C and Hf", "atoms_like_it_with_itself": 3, "bond_lengths_ang": {"C": [1.46, 1.46], "Hf": [2.13]}, "height_over_the_clean_face's_outermost_heavy_atom_ang": 2.1, "binding_energy_eV": {"r²SCAN": 401.23, "HSE06": 401.24, "PBEsol": 401.35}, "shifts": [{"from": "the substrate's own line", "eV": {"r²SCAN": 0.36, "HSE06": 0.31, "PBEsol": 0.41}, "initial-state_part_in_r²SCAN_eV": -0.01, "final-state_part_in_r²SCAN_eV": 0.37}, {"from": "free Hf(NEtMe)4's N bonded to 2 C and Hf", "eV": {"r²SCAN": -1.52, "HSE06": -1.57, "PBEsol": -1.58}, "initial-state_part_in_r²SCAN_eV": -0.62, "final-state_part_in_r²SCAN_eV": -0.9}], "in_r²SCAN": {"bader_charge_without_and_with_the_hole_e": [-1.29, -1.2], "species'_gain_of_bader_electrons_with_the_hole": 0.15, "range_of_the_like_atoms'_initial-state_shifts_from_this_one_eV": [-0.15, 0.13], "correction_for_the_hole's_images_already_included_eV": 4.37}}, {"line": "C 1s", "atom": "C3", "which_is": "C in C9H24HfN3, bonded to 2 H, N and C", "atoms_like_it_with_itself": 3, "bond_lengths_ang": {"H": [1.1, 1.1], "N": [1.46], "C": [1.53]}, "height_over_the_clean_face's_outermost_heavy_atom_ang": 1.7, "binding_energy_eV": {"r²SCAN": 289.24, "HSE06": 289.27, "PBEsol": 289.21}, "shifts": [{"from": "free Hf(NEtMe)4's C bonded to 2 H, N and C", "eV": {"r²SCAN": -1.57, "HSE06": -1.58, "PBEsol": -1.63}, "initial-state_part_in_r²SCAN_eV": -0.45, "final-state_part_in_r²SCAN_eV": -1.12}], "in_r²SCAN": {"bader_charge_without_and_with_the_hole_e": [0.41, -0.73], "species'_gain_of_bader_electrons_with_the_hole": 0.12, "range_of_the_like_atoms'_initial-state_shifts_from_this_one_eV": [-0.02, 0.06], "correction_for_the_hole's_images_already_included_eV": 4.31}}, {"line": "C 1s", "atom": "C4", "which_is": "C in C9H24HfN3, bonded to 3 H and N", "atoms_like_it_with_itself": 3, "bond_lengths_ang": {"H": [1.09, 1.1, 1.1], "N": [1.45]}, "height_over_the_clean_face's_outermost_heavy_atom_ang": 4.2, "binding_energy_eV": {"r²SCAN": 289.24, "HSE06": 289.23, "PBEsol": 289.19}, "shifts": [{"from": "free Hf(NEtMe)4's C bonded to 3 H and N (the mean of 4 such atoms, at 290.79 eV in r²SCAN, which lie from 290.73 to 290.92)", "eV": {"r²SCAN": -1.55, "HSE06": -1.58, "PBEsol": -1.57}, "initial-state_part_in_r²SCAN_eV": -0.79, "final-state_part_in_r²SCAN_eV": -0.76}], "in_r²SCAN": {"bader_charge_without_and_with_the_hole_e": [0.35, -0.75], "species'_gain_of_bader_electrons_with_the_hole": 0.14, "range_of_the_like_atoms'_initial-state_shifts_from_this_one_eV": [-0.1, 0.3], "correction_for_the_hole's_images_already_included_eV": 4.62}}, {"line": "C 1s", "atom": "C5", "which_is": "C in C9H24HfN3, bonded to 3 H and C", "atoms_like_it_with_itself": 3, "bond_lengths_ang": {"H": [1.09, 1.09, 1.09], "C": [1.53]}, "height_over_the_clean_face's_outermost_heavy_atom_ang": 2.6, "binding_energy_eV": {"r²SCAN": 288.58, "HSE06": 288.59, "PBEsol": 288.55}, "shifts": [{"from": "free Hf(NEtMe)4's C bonded to 3 H and C", "eV": {"r²SCAN": -1.52, "HSE06": -1.53, "PBEsol": -1.55}, "initial-state_part_in_r²SCAN_eV": -0.47, "final-state_part_in_r²SCAN_eV": -1.05}], "in_r²SCAN": {"bader_charge_without_and_with_the_hole_e": [0.0, -1.12], "species'_gain_of_bader_electrons_with_the_hole": 0.11, "range_of_the_like_atoms'_initial-state_shifts_from_this_one_eV": [-0.03, 0.11], "correction_for_the_hole's_images_already_included_eV": 4.4}}, {"line": "N 1s", "atom": "N6", "which_is": "surface N bonded to 2 H and Al, and to Hf of the species", "atoms_like_it_with_itself": 1, "bond_lengths_ang": {"H": [1.02, 1.02], "Al": [1.88], "species Hf": [2.41]}, "hydrogen_bonds": ["donated to N, 2.24 Å from the H"], "height_over_the_clean_face's_outermost_heavy_atom_ang": 0.1, "binding_energy_eV": {"r²SCAN": 402.25, "HSE06": 402.28, "PBEsol": 402.17}, "shifts": [{"from": "the substrate's own line", "eV": {"r²SCAN": 1.38, "HSE06": 1.34, "PBEsol": 1.23}, "initial-state_part_in_r²SCAN_eV": 0.54, "final-state_part_in_r²SCAN_eV": 0.84}], "in_r²SCAN": {"bader_charge_without_and_with_the_hole_e": [-1.59, -1.44], "correction_for_the_hole's_images_already_included_eV": 4.18}}, {"line": "N 1s", "atom": "N7", "which_is": "surface N bonded to H and Al, and to Hf of the species", "atoms_like_it_with_itself": 1, "bond_lengths_ang": {"H": [1.02], "Al": [1.82], "species Hf": [2.09]}, "hydrogen_bonds": ["accepted from N, 2.21 Å from the H"], "height_over_the_clean_face's_outermost_heavy_atom_ang": 0.0, "binding_energy_eV": {"r²SCAN": 400.06, "HSE06": 400.09, "PBEsol": 400.17}, "shifts": [{"from": "the substrate's own line", "eV": {"r²SCAN": -0.81, "HSE06": -0.85, "PBEsol": -0.77}, "initial-state_part_in_r²SCAN_eV": -0.9, "final-state_part_in_r²SCAN_eV": 0.09}], "in_r²SCAN": {"bader_charge_without_and_with_the_hole_e": [-1.75, -1.43], "correction_for_the_hole's_images_already_included_eV": 4.19}}], "agreement_of_the_functionals": {"shifts_whose_sign_they_agree_on": 8, "shifts_whose_sign_they_disagree_on": 0, "their_mean_span": "0.07 eV, or 6% of the shifts' mean size"}, "clean_face's_top_atoms'_binding_energies_in_r²SCAN_eV": ["N bonded to 2 H and Al, 0.0 Å deep: 401.86", "N bonded to H and 3 Al, 1.8 Å deep: 401.85", "N bonded to 4 Al, 2.7 Å deep: 400.91"], "structure": {"about": "In Å, with z along the outward normal. The atoms with lines are numbered, and the rest of the species and the slab's nearest atoms follow.", "cell_ang": [[10.556, 0.0, 0.0], [-4.685, 8.773, 0.0], [0.0, 0.0, 29.0]], "atoms": ["Hf1 0.00 0.00 0.00", "N2 1.92 -0.77 0.48", "C3 3.29 -0.46 0.07", "C4 -1.44 -1.10 2.53", "C5 4.04 0.52 0.97", "N6 1.23 1.35 -1.57", "N7 -1.24 -0.30 -1.65", "C 2.02 -1.72 1.59", "H 3.57 1.50 0.97", "H 4.09 0.16 2.00", "H 5.07 0.65 0.61", "H 3.87 -1.39 0.03", "H 3.31 -0.06 -0.95", "H 1.03 -1.95 1.99", "H 2.48 -2.67 1.28", "H 2.63 -1.34 2.42", "C -1.05 -3.86 1.38", "C -1.64 -2.63 0.69", "N -1.12 -1.35 1.13", "H -1.27 -3.86 2.45", "H 0.03 -3.90 1.26", "H -1.48 -4.77 0.96", "H -1.45 -2.72 -0.39", "H -2.74 -2.66 0.83", "H -1.18 -0.08 2.80", "H -0.91 -1.77 3.22", "H -2.52 -1.24 2.72", "C -2.92 1.69 0.77", "C -1.69 2.43 1.26", "N -0.43 1.74 1.00", "C 0.67 2.52 1.53", "H -3.81 2.26 1.02", "H -2.99 0.70 1.22", "H -2.90 1.57 -0.32", "H -1.79 2.61 2.34", "H -1.66 3.44 0.80", "H 0.56 2.72 2.61", "H 0.75 3.51 1.04", "H 1.62 2.00 1.39", "H 0.86 2.19 -1.11", "H -2.11 -0.48 -1.13", "H 2.23 1.37 -1.35", "Al -1.70 0.15 -3.35", "Al 0.98 1.64 -3.40", "H 2.26 -0.85 -2.50", "H -4.76 -1.41 -0.89", "H -3.26 -1.91 -1.26", "H -1.62 5.62 -0.95", "H -0.49 -2.16 -2.57", "H -4.33 4.30 -0.89", "H -2.84 2.17 -2.55", "H 3.47 2.96 -0.90", "H -0.04 5.67 -1.37", "H 4.98 0.71 -2.53", "H -2.77 4.10 -1.33", "N -0.97 5.40 -1.69", "H 5.02 2.71 -1.34", "N 2.43 -1.11 -3.47", "N 4.06 2.63 -1.66", "H -0.16 3.68 -2.59", "N -3.73 4.05 -1.66", "H -3.25 -3.70 -2.55", "N 0.09 3.30 -3.52"]}, "run_times": ["the ground state of a slab in VASP, in PBEsol and then r²SCAN and then HSE06, with its answer to a field (180 atoms): 1,309 s on 16 vCPUs (AMD EPYC).", "a core hole of a slab in VASP, in PBEsol and then r²SCAN and then HSE06, 7 runs (180 atoms): 715 to 3,134 s each on 16 vCPUs (AMD EPYC)."]}